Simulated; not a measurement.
{"formula": "CaCu2Ga3", "space_group": "P6/mmm", "property": "Bader charges", "method": {"name": "r²SCAN, with Bader's analysis of the density", "program": "our DFT code", "known_error": "In our tests on over 100 crystals, our DFT code's and VASP's mean charges of an element differed by 0.01 e in the median, and by about 0.3 e at most, in perchlorates, where our DFT code's match a calculation with all the electrons."}, "notes": ["A Bader charge is not an oxidation state: in a salt it's usually smaller, and in an alloy it also counts how the atoms share the space.", "Our own script averages the atoms' charges, and gives any maximum of the density on a bond between two like atoms of a non-metal or metalloid to those atoms.", "Electrons between the atoms, as in an electride, count as an atom's unless the density has a maximum there."], "values": {"mean_charges_e": {"Ca": 1.37, "Cu": -0.34, "Ga": -0.23}, "mean_basin_volumes_Å3": {"Ca": 13.8, "Cu": 15.3, "Ga": 18.3}}, "structure": {"cell": {"a": 5.325, "c": 4.042}, "sites": [["Ca", "1a", 0, 0, 0], ["Cu", "2c", "1/3", "2/3", 0], ["Ga", "3g", 0.5, 0, 0.5]], "relaxed_in": "r²SCAN", "starting_structure": "a calculated one from the Alexandria database"}, "ground_state": {"method": "r²SCAN", "program": "our DFT code", "energy_above_hull_meV_per_atom": 18, "magnetic_order": "none"}, "run_times": {"this_property": ["Our DFT code, r²SCAN single point with Bader charges (6 atoms, 1,200 k-points): 17 s on 4 vCPUs (AMD EPYC)."]}}